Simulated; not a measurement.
{"series": "Core levels of the products of the adsorption of Hhfac on H-ended Si", "what_changes": "the face", "about": "These values are gathered from the members' own records, and the series may have further members that aren't given here. A pair of members is compared in the methods that have both. The methods disagree on it if two put it in opposite orders, each by more than any stated margin, and it's otherwise too close to tell if one is within that margin. Signs are counted likewise. A percentage is null where the mean size is within the margin. Agreement between methods doesn't show that they're right.", "quantities": [{"quantity": "O 1s binding energy from the clean face's vacuum level, in eV", "methods_and_checks": ["Plane-wave PAW DFT in VASP 6.6.1, as the difference of total energies with and without a core hole, corrected on a surface for the hole's periodic images. Each functional takes the same structure, which r²SCAN+rVV10 in our DFT code relaxed, mostly from a learned potential's proposal. Each element's binding energies are tied to one measured line, so the functionals' agreement on their size shows little, and it's their changes between members that test them. The runs have a frozen core, and on our test molecules r²SCAN's 2p shifts of Al, Si, P and S were on average 6 to 7% larger than all-electron PySCF's, by up to 0.6 eV, and some metals' were off by as large a share or more. A small shift whose initial- and final-state parts nearly cancel can be off by a larger one. A member with unlike atoms of an element gives the sort that its note names. Unless the quantity names an element, that atom can be of another element from one member to the next, as the one that binds comes first. Outside metals each face has its own zero, its vacuum level, so a change of binding energy between faces includes that of their potentials, and spectra wouldn't show it as it stands. Members can differ in their site and coverage, and their own records have the known errors."], "members": [{"member": "Si(100)-(2×1), with one H on each dimer atom", "note": "1s of O in C5H3F6O2, bonded to C, and to Si of the surface; its sort is unchecked against measurements", "r²SCAN": 537.05, "HSE06": 537.02, "PBEsol": 537.08}, {"member": "Si(110), with one H on each top Si atom", "note": "1s of O in C5H3F6O2, bonded to C, and to Si of the surface; its sort is unchecked against measurements", "r²SCAN": 536.87, "HSE06": 536.86, "PBEsol": 536.89}, {"member": "Si(111), with one H on each top Si atom", "note": "1s of O in C5H3F6O2, bonded to C, and to Si of the surface; its sort is unchecked against measurements", "r²SCAN": 536.98, "HSE06": 536.95, "PBEsol": 537.01}], "agreement": {"margin": 0.1, "all methods": {"on_each_member's_sign": {"agree": 3, "disagree": 0}, "on_each_pair's_order": {"agree": 1, "disagree": 0, "too_close_to_tell": 2}}, "HSE06 against r²SCAN": {"on_each_member's_sign": {"agree": 3, "disagree": 0}, "on_each_pair's_order": {"agree": 1, "disagree": 0, "too_close_to_tell": 2}, "mean_difference": -0.0233, "mean_absolute_difference_as_percent_of_the_mean_size": 0.0, "mean_absolute_difference_in_changes_between_members_as_percent_of_their_mean_size": 11.1}, "PBEsol against r²SCAN": {"on_each_member's_sign": {"agree": 3, "disagree": 0}, "on_each_pair's_order": {"agree": 2, "disagree": 0, "too_close_to_tell": 1}, "mean_difference": 0.0267, "mean_absolute_difference_as_percent_of_the_mean_size": 0.0, "mean_absolute_difference_in_changes_between_members_as_percent_of_their_mean_size": 5.6}}}, {"quantity": "shift from free Hhfac's O bonded to C, in eV", "methods_and_checks": ["Plane-wave PAW DFT in VASP 6.6.1, as the difference of total energies with and without a core hole, corrected on a surface for the hole's periodic images. Each functional takes the same structure, which r²SCAN+rVV10 in our DFT code relaxed, mostly from a learned potential's proposal. Each element's binding energies are tied to one measured line, so the functionals' agreement on their size shows little, and it's their changes between members that test them. The runs have a frozen core, and on our test molecules r²SCAN's 2p shifts of Al, Si, P and S were on average 6 to 7% larger than all-electron PySCF's, by up to 0.6 eV, and some metals' were off by as large a share or more. A small shift whose initial- and final-state parts nearly cancel can be off by a larger one. A member with unlike atoms of an element gives the sort that its note names. Unless the quantity names an element, that atom can be of another element from one member to the next, as the one that binds comes first. Outside metals each face has its own zero, its vacuum level, so a change of binding energy between faces includes that of their potentials, and spectra wouldn't show it as it stands. Members can differ in their site and coverage, and their own records have the known errors."], "members": [{"member": "Si(100)-(2×1), with one H on each dimer atom", "note": "1s of O in C5H3F6O2, bonded to C, and to Si of the surface; counted from free Hhfac's O bonded to C; its sort is unchecked against measurements", "HSE06": -1.89, "PBEsol": -1.87}, {"member": "Si(110), with one H on each top Si atom", "note": "1s of O in C5H3F6O2, bonded to C, and to Si of the surface; counted from free Hhfac's O bonded to C; its sort is unchecked against measurements", "HSE06": -2.06, "PBEsol": -2.05}, {"member": "Si(111), with one H on each top Si atom", "note": "1s of O in C5H3F6O2, bonded to C, and to Si of the surface; counted from free Hhfac's O bonded to C; its sort is unchecked against measurements", "HSE06": -1.96, "PBEsol": -1.94}]}, {"quantity": "F 1s binding energy from the clean face's vacuum level, in eV", "methods_and_checks": ["Plane-wave PAW DFT in VASP 6.6.1, as the difference of total energies with and without a core hole, corrected on a surface for the hole's periodic images. Each functional takes the same structure, which r²SCAN+rVV10 in our DFT code relaxed, mostly from a learned potential's proposal. Each element's binding energies are tied to one measured line, so the functionals' agreement on their size shows little, and it's their changes between members that test them. The runs have a frozen core, and on our test molecules r²SCAN's 2p shifts of Al, Si, P and S were on average 6 to 7% larger than all-electron PySCF's, by up to 0.6 eV, and some metals' were off by as large a share or more. A small shift whose initial- and final-state parts nearly cancel can be off by a larger one. A member with unlike atoms of an element gives the sort that its note names. Unless the quantity names an element, that atom can be of another element from one member to the next, as the one that binds comes first. Outside metals each face has its own zero, its vacuum level, so a change of binding energy between faces includes that of their potentials, and spectra wouldn't show it as it stands. Members can differ in their site and coverage, and their own records have the known errors."], "members": [{"member": "Si(100)-(2×1), with one H on each dimer atom", "note": "1s of F in C5H3F6O2, bonded to C; its sort is unchecked against measurements", "r²SCAN": 692.78, "HSE06": 692.79, "PBEsol": 692.73}, {"member": "Si(110), with one H on each top Si atom", "note": "1s of F in C5H3F6O2, bonded to C; its sort is unchecked against measurements", "r²SCAN": 693.01, "HSE06": 693.02, "PBEsol": 692.96}, {"member": "Si(111), with one H on each top Si atom", "note": "1s of F in C5H3F6O2, bonded to C; its sort is unchecked against measurements", "r²SCAN": 692.78, "HSE06": 692.8, "PBEsol": 692.74}], "agreement": {"margin": 0.1, "all methods": {"on_each_member's_sign": {"agree": 3, "disagree": 0}, "on_each_pair's_order": {"agree": 2, "disagree": 0, "too_close_to_tell": 1}}, "HSE06 against r²SCAN": {"on_each_member's_sign": {"agree": 3, "disagree": 0}, "on_each_pair's_order": {"agree": 2, "disagree": 0, "too_close_to_tell": 1}, "mean_difference": 0.0133, "mean_absolute_difference_as_percent_of_the_mean_size": 0.0, "mean_absolute_difference_in_changes_between_members_as_percent_of_their_mean_size": 4.3}, "PBEsol against r²SCAN": {"on_each_member's_sign": {"agree": 3, "disagree": 0}, "on_each_pair's_order": {"agree": 2, "disagree": 0, "too_close_to_tell": 1}, "mean_difference": -0.0467, "mean_absolute_difference_as_percent_of_the_mean_size": 0.0, "mean_absolute_difference_in_changes_between_members_as_percent_of_their_mean_size": 4.3}}}, {"quantity": "shift from free Hhfac's F bonded to C, in eV", "methods_and_checks": ["Plane-wave PAW DFT in VASP 6.6.1, as the difference of total energies with and without a core hole, corrected on a surface for the hole's periodic images. Each functional takes the same structure, which r²SCAN+rVV10 in our DFT code relaxed, mostly from a learned potential's proposal. Each element's binding energies are tied to one measured line, so the functionals' agreement on their size shows little, and it's their changes between members that test them. The runs have a frozen core, and on our test molecules r²SCAN's 2p shifts of Al, Si, P and S were on average 6 to 7% larger than all-electron PySCF's, by up to 0.6 eV, and some metals' were off by as large a share or more. A small shift whose initial- and final-state parts nearly cancel can be off by a larger one. A member with unlike atoms of an element gives the sort that its note names. Unless the quantity names an element, that atom can be of another element from one member to the next, as the one that binds comes first. Outside metals each face has its own zero, its vacuum level, so a change of binding energy between faces includes that of their potentials, and spectra wouldn't show it as it stands. Members can differ in their site and coverage, and their own records have the known errors."], "members": [{"member": "Si(100)-(2×1), with one H on each dimer atom", "note": "1s of F in C5H3F6O2, bonded to C; counted from free Hhfac's F bonded to C (the mean of 6 such atoms, at 694.49 eV in r²SCAN, which lie from 694.41 to 694.63); its sort is unchecked against measurements", "r²SCAN": -1.7, "HSE06": -1.74, "PBEsol": -1.72}, {"member": "Si(110), with one H on each top Si atom", "note": "1s of F in C5H3F6O2, bonded to C; counted from free Hhfac's F bonded to C (the mean of 6 such atoms, at 694.49 eV in r²SCAN, which lie from 694.41 to 694.63); its sort is unchecked against measurements", "r²SCAN": -1.48, "HSE06": -1.51, "PBEsol": -1.49}, {"member": "Si(111), with one H on each top Si atom", "note": "1s of F in C5H3F6O2, bonded to C; counted from free Hhfac's F bonded to C (the mean of 6 such atoms, at 694.49 eV in r²SCAN, which lie from 694.41 to 694.63); its sort is unchecked against measurements", "r²SCAN": -1.7, "HSE06": -1.74, "PBEsol": -1.7}], "agreement": {"margin": 0.1, "all methods": {"on_each_member's_sign": {"agree": 3, "disagree": 0}, "on_each_pair's_order": {"agree": 2, "disagree": 0, "too_close_to_tell": 1}}, "HSE06 against r²SCAN": {"on_each_member's_sign": {"agree": 3, "disagree": 0}, "on_each_pair's_order": {"agree": 2, "disagree": 0, "too_close_to_tell": 1}, "mean_difference": -0.0367, "mean_absolute_difference_as_percent_of_the_mean_size": 2.3, "mean_absolute_difference_in_changes_between_members_as_percent_of_their_mean_size": 4.5}, "PBEsol against r²SCAN": {"on_each_member's_sign": {"agree": 3, "disagree": 0}, "on_each_pair's_order": {"agree": 2, "disagree": 0, "too_close_to_tell": 1}, "mean_difference": -0.01, "mean_absolute_difference_as_percent_of_the_mean_size": 0.6, "mean_absolute_difference_in_changes_between_members_as_percent_of_their_mean_size": 9.1}}}, {"quantity": "C 1s binding energy from the clean face's vacuum level, in eV", "methods_and_checks": ["Plane-wave PAW DFT in VASP 6.6.1, as the difference of total energies with and without a core hole, corrected on a surface for the hole's periodic images. Each functional takes the same structure, which r²SCAN+rVV10 in our DFT code relaxed, mostly from a learned potential's proposal. Each element's binding energies are tied to one measured line, so the functionals' agreement on their size shows little, and it's their changes between members that test them. The runs have a frozen core, and on our test molecules r²SCAN's 2p shifts of Al, Si, P and S were on average 6 to 7% larger than all-electron PySCF's, by up to 0.6 eV, and some metals' were off by as large a share or more. A small shift whose initial- and final-state parts nearly cancel can be off by a larger one. A member with unlike atoms of an element gives the sort that its note names. Unless the quantity names an element, that atom can be of another element from one member to the next, as the one that binds comes first. Outside metals each face has its own zero, its vacuum level, so a change of binding energy between faces includes that of their potentials, and spectra wouldn't show it as it stands. Members can differ in their site and coverage, and their own records have the known errors."], "members": [{"member": "Si(100)-(2×1), with one H on each dimer atom", "note": "1s of C in C5H3F6O2, bonded to H, O and 2 C; its sort is unchecked against measurements", "r²SCAN": 291.99, "HSE06": 292.1, "PBEsol": 291.89}, {"member": "Si(110), with one H on each top Si atom", "note": "1s of C in C5H3F6O2, bonded to H, O and 2 C; its sort is unchecked against measurements", "r²SCAN": 292.03, "HSE06": 292.14, "PBEsol": 291.95}, {"member": "Si(111), with one H on each top Si atom", "note": "1s of C in C5H3F6O2, bonded to H, O and 2 C; its sort is unchecked against measurements", "r²SCAN": 291.95, "HSE06": 292.06, "PBEsol": 291.86}], "agreement": {"margin": 0.1, "all methods": {"on_each_member's_sign": {"agree": 3, "disagree": 0}, "on_each_pair's_order": {"agree": 0, "disagree": 0, "too_close_to_tell": 3}}, "HSE06 against r²SCAN": {"on_each_member's_sign": {"agree": 3, "disagree": 0}, "on_each_pair's_order": {"agree": 0, "disagree": 0, "too_close_to_tell": 3}, "mean_difference": 0.11, "mean_absolute_difference_as_percent_of_the_mean_size": 0.0, "mean_absolute_difference_in_changes_between_members_as_percent_of_their_mean_size": null}, "PBEsol against r²SCAN": {"on_each_member's_sign": {"agree": 3, "disagree": 0}, "on_each_pair's_order": {"agree": 0, "disagree": 0, "too_close_to_tell": 3}, "mean_difference": -0.09, "mean_absolute_difference_as_percent_of_the_mean_size": 0.0, "mean_absolute_difference_in_changes_between_members_as_percent_of_their_mean_size": null}}}, {"quantity": "shift from free Hhfac's C bonded to O and 2 C, in eV", "methods_and_checks": ["Plane-wave PAW DFT in VASP 6.6.1, as the difference of total energies with and without a core hole, corrected on a surface for the hole's periodic images. Each functional takes the same structure, which r²SCAN+rVV10 in our DFT code relaxed, mostly from a learned potential's proposal. Each element's binding energies are tied to one measured line, so the functionals' agreement on their size shows little, and it's their changes between members that test them. The runs have a frozen core, and on our test molecules r²SCAN's 2p shifts of Al, Si, P and S were on average 6 to 7% larger than all-electron PySCF's, by up to 0.6 eV, and some metals' were off by as large a share or more. A small shift whose initial- and final-state parts nearly cancel can be off by a larger one. A member with unlike atoms of an element gives the sort that its note names. Unless the quantity names an element, that atom can be of another element from one member to the next, as the one that binds comes first. Outside metals each face has its own zero, its vacuum level, so a change of binding energy between faces includes that of their potentials, and spectra wouldn't show it as it stands. Members can differ in their site and coverage, and their own records have the known errors."], "members": [{"member": "Si(100)-(2×1), with one H on each dimer atom", "note": "1s of C in C5H3F6O2, bonded to H, O and 2 C; counted from free Hhfac's C bonded to O and 2 C (the one at 294.47 eV in r²SCAN, 1.23, 1.43 and 1.54 Å from its heavy neighbours); its sort is unchecked against measurements", "r²SCAN": -2.47, "HSE06": -2.63, "PBEsol": -2.47}, {"member": "Si(110), with one H on each top Si atom", "note": "1s of C in C5H3F6O2, bonded to H, O and 2 C; counted from free Hhfac's C bonded to O and 2 C (the one at 294.47 eV in r²SCAN, 1.23, 1.43 and 1.54 Å from its heavy neighbours); its sort is unchecked against measurements", "r²SCAN": -2.44, "HSE06": -2.59, "PBEsol": -2.41}, {"member": "Si(111), with one H on each top Si atom", "note": "1s of C in C5H3F6O2, bonded to H, O and 2 C; counted from free Hhfac's C bonded to O and 2 C (the one at 294.47 eV in r²SCAN, 1.23, 1.43 and 1.54 Å from its heavy neighbours); its sort is unchecked against measurements", "r²SCAN": -2.52, "HSE06": -2.67, "PBEsol": -2.5}], "agreement": {"margin": 0.1, "all methods": {"on_each_member's_sign": {"agree": 3, "disagree": 0}, "on_each_pair's_order": {"agree": 0, "disagree": 0, "too_close_to_tell": 3}}, "HSE06 against r²SCAN": {"on_each_member's_sign": {"agree": 3, "disagree": 0}, "on_each_pair's_order": {"agree": 0, "disagree": 0, "too_close_to_tell": 3}, "mean_difference": -0.153, "mean_absolute_difference_as_percent_of_the_mean_size": 6.2, "mean_absolute_difference_in_changes_between_members_as_percent_of_their_mean_size": null}, "PBEsol against r²SCAN": {"on_each_member's_sign": {"agree": 3, "disagree": 0}, "on_each_pair's_order": {"agree": 0, "disagree": 0, "too_close_to_tell": 3}, "mean_difference": 0.0167, "mean_absolute_difference_as_percent_of_the_mean_size": 0.7, "mean_absolute_difference_in_changes_between_members_as_percent_of_their_mean_size": null}}}, {"quantity": "shift from free Hhfac's O bonded to H and C, in eV", "methods_and_checks": ["Plane-wave PAW DFT in VASP 6.6.1, as the difference of total energies with and without a core hole, corrected on a surface for the hole's periodic images. Each functional takes the same structure, which r²SCAN+rVV10 in our DFT code relaxed, mostly from a learned potential's proposal. Each element's binding energies are tied to one measured line, so the functionals' agreement on their size shows little, and it's their changes between members that test them. The runs have a frozen core, and on our test molecules r²SCAN's 2p shifts of Al, Si, P and S were on average 6 to 7% larger than all-electron PySCF's, by up to 0.6 eV, and some metals' were off by as large a share or more. A small shift whose initial- and final-state parts nearly cancel can be off by a larger one. A member with unlike atoms of an element gives the sort that its note names. Unless the quantity names an element, that atom can be of another element from one member to the next, as the one that binds comes first. Outside metals each face has its own zero, its vacuum level, so a change of binding energy between faces includes that of their potentials, and spectra wouldn't show it as it stands. Members can differ in their site and coverage, and their own records have the known errors."], "members": [{"member": "Si(100)-(2×1), with one H on each dimer atom", "note": "1s of O in C5H3F6O2, bonded to H and C; counted from free Hhfac's O bonded to H and C; its sort is unchecked against measurements", "r²SCAN": -2.31, "HSE06": -2.33, "PBEsol": -2.34}, {"member": "Si(110), with one H on each top Si atom", "note": "1s of O in C5H3F6O2, bonded to H and C; counted from free Hhfac's O bonded to H and C; its sort is unchecked against measurements", "r²SCAN": -2.02, "PBEsol": -2.04}, {"member": "Si(111), with one H on each top Si atom", "note": "1s of O in C5H3F6O2, bonded to H and C; counted from free Hhfac's O bonded to H and C; its sort is unchecked against measurements", "r²SCAN": -2.22, "HSE06": -2.24, "PBEsol": -2.24}]}, {"quantity": "shift from free Hhfac's C bonded to 3 F and C, in eV", "methods_and_checks": ["Plane-wave PAW DFT in VASP 6.6.1, as the difference of total energies with and without a core hole, corrected on a surface for the hole's periodic images. Each functional takes the same structure, which r²SCAN+rVV10 in our DFT code relaxed, mostly from a learned potential's proposal. Each element's binding energies are tied to one measured line, so the functionals' agreement on their size shows little, and it's their changes between members that test them. The runs have a frozen core, and on our test molecules r²SCAN's 2p shifts of Al, Si, P and S were on average 6 to 7% larger than all-electron PySCF's, by up to 0.6 eV, and some metals' were off by as large a share or more. A small shift whose initial- and final-state parts nearly cancel can be off by a larger one. A member with unlike atoms of an element gives the sort that its note names. Unless the quantity names an element, that atom can be of another element from one member to the next, as the one that binds comes first. Outside metals each face has its own zero, its vacuum level, so a change of binding energy between faces includes that of their potentials, and spectra wouldn't show it as it stands. Members can differ in their site and coverage, and their own records have the known errors."], "members": [{"member": "Si(100)-(2×1), with one H on each dimer atom", "note": "1s of C in C5H3F6O2, bonded to 3 F and C; counted from free Hhfac's C bonded to 3 F and C (the one at 299.11 eV in r²SCAN, 1.34, 1.34, 1.34 and 1.52 Å from its heavy neighbours); its sort is unchecked against measurements. Of its like atoms that share a line, only the one with the hole gives the shift. They differ in the gas, so a step to another member can include a change of atom.", "r²SCAN": -2.1, "HSE06": -2.11, "PBEsol": -2.11}, {"member": "Si(110), with one H on each top Si atom", "note": "1s of C in C5H3F6O2, bonded to 3 F and C; counted from free Hhfac's C bonded to 3 F and C (the one at 298.76 eV in r²SCAN, 1.32, 1.34, 1.35 and 1.54 Å from its heavy neighbours); its sort is unchecked against measurements. Of its like atoms that share a line, only the one with the hole gives the shift. They differ in the gas, so a step to another member can include a change of atom.", "r²SCAN": -1.78, "HSE06": -1.84, "PBEsol": -1.78}, {"member": "Si(111), with one H on each top Si atom", "note": "1s of C in C5H3F6O2, bonded to 3 F and C; counted from free Hhfac's C bonded to 3 F and C (the one at 299.11 eV in r²SCAN, 1.34, 1.34, 1.34 and 1.52 Å from its heavy neighbours); its own record has a doubt; its sort is unchecked against measurements. Its energy was slow to settle, probably as electrons drifted into a level that the hole pulls down, so every functional's value may include some or all of that transfer. Of its like atoms that share a line, only the one with the hole gives the shift. They differ in the gas, so a step to another member can include a change of atom.", "r²SCAN": -2.06, "HSE06": -2.07, "PBEsol": -2.06}], "agreement": {"margin": 0.1, "all methods": {"on_each_member's_sign": {"agree": 3, "disagree": 0}, "on_each_pair's_order": {"agree": 2, "disagree": 0, "too_close_to_tell": 1}}, "HSE06 against r²SCAN": {"on_each_member's_sign": {"agree": 3, "disagree": 0}, "on_each_pair's_order": {"agree": 2, "disagree": 0, "too_close_to_tell": 1}, "mean_difference": -0.0267, "mean_absolute_difference_as_percent_of_the_mean_size": 1.3, "mean_absolute_difference_in_changes_between_members_as_percent_of_their_mean_size": 15.6}, "PBEsol against r²SCAN": {"on_each_member's_sign": {"agree": 3, "disagree": 0}, "on_each_pair's_order": {"agree": 2, "disagree": 0, "too_close_to_tell": 1}, "mean_difference": -0.00333, "mean_absolute_difference_as_percent_of_the_mean_size": 0.2, "mean_absolute_difference_in_changes_between_members_as_percent_of_their_mean_size": 3.1}}}, {"quantity": "shift from free Hhfac's C bonded to H and 2 C, in eV", "methods_and_checks": ["Plane-wave PAW DFT in VASP 6.6.1, as the difference of total energies with and without a core hole, corrected on a surface for the hole's periodic images. Each functional takes the same structure, which r²SCAN+rVV10 in our DFT code relaxed, mostly from a learned potential's proposal. Each element's binding energies are tied to one measured line, so the functionals' agreement on their size shows little, and it's their changes between members that test them. The runs have a frozen core, and on our test molecules r²SCAN's 2p shifts of Al, Si, P and S were on average 6 to 7% larger than all-electron PySCF's, by up to 0.6 eV, and some metals' were off by as large a share or more. A small shift whose initial- and final-state parts nearly cancel can be off by a larger one. A member with unlike atoms of an element gives the sort that its note names. Unless the quantity names an element, that atom can be of another element from one member to the next, as the one that binds comes first. Outside metals each face has its own zero, its vacuum level, so a change of binding energy between faces includes that of their potentials, and spectra wouldn't show it as it stands. Members can differ in their site and coverage, and their own records have the known errors."], "members": [{"member": "Si(100)-(2×1), with one H on each dimer atom", "note": "1s of C in C5H3F6O2, bonded to H and 2 C; counted from free Hhfac's C bonded to H and 2 C; its sort is unchecked against measurements", "r²SCAN": -2.32, "HSE06": -2.3, "PBEsol": -2.34}, {"member": "Si(110), with one H on each top Si atom", "note": "1s of C in C5H3F6O2, bonded to H and 2 C; counted from free Hhfac's C bonded to H and 2 C; its sort is unchecked against measurements", "r²SCAN": -2.18, "HSE06": -2.15, "PBEsol": -2.19}, {"member": "Si(111), with one H on each top Si atom", "note": "1s of C in C5H3F6O2, bonded to H and 2 C; counted from free Hhfac's C bonded to H and 2 C; its sort is unchecked against measurements", "r²SCAN": -2.37, "HSE06": -2.35, "PBEsol": -2.36}], "agreement": {"margin": 0.1, "all methods": {"on_each_member's_sign": {"agree": 3, "disagree": 0}, "on_each_pair's_order": {"agree": 2, "disagree": 0, "too_close_to_tell": 1}}, "HSE06 against r²SCAN": {"on_each_member's_sign": {"agree": 3, "disagree": 0}, "on_each_pair's_order": {"agree": 2, "disagree": 0, "too_close_to_tell": 1}, "mean_difference": 0.0233, "mean_absolute_difference_as_percent_of_the_mean_size": 1.0, "mean_absolute_difference_in_changes_between_members_as_percent_of_their_mean_size": 5.3}, "PBEsol against r²SCAN": {"on_each_member's_sign": {"agree": 3, "disagree": 0}, "on_each_pair's_order": {"agree": 2, "disagree": 0, "too_close_to_tell": 1}, "mean_difference": -0.00667, "mean_absolute_difference_as_percent_of_the_mean_size": 0.6, "mean_absolute_difference_in_changes_between_members_as_percent_of_their_mean_size": 15.8}}}, {"quantity": "shift from the substrate's own line, of a surface atom that the species has changed, in eV", "methods_and_checks": ["Plane-wave PAW DFT in VASP 6.6.1, as the difference of total energies with and without a core hole, corrected on a surface for the hole's periodic images. Each functional takes the same structure, which r²SCAN+rVV10 in our DFT code relaxed, mostly from a learned potential's proposal. Each element's binding energies are tied to one measured line, so the functionals' agreement on their size shows little, and it's their changes between members that test them. The runs have a frozen core, and on our test molecules r²SCAN's 2p shifts of Al, Si, P and S were on average 6 to 7% larger than all-electron PySCF's, by up to 0.6 eV, and some metals' were off by as large a share or more. A small shift whose initial- and final-state parts nearly cancel can be off by a larger one. A member with unlike atoms of an element gives the sort that its note names. Unless the quantity names an element, that atom can be of another element from one member to the next, as the one that binds comes first. Outside metals each face has its own zero, its vacuum level, so a change of binding energy between faces includes that of their potentials, and spectra wouldn't show it as it stands. Members can differ in their site and coverage, and their own records have the known errors."], "members": [{"member": "Si(100)-(2×1), with one H on each dimer atom", "note": "2p3/2 of surface Si bonded to 3 Si, and to O of the species; its sort is unchecked against measurements", "r²SCAN": 1.05, "HSE06": 1.07, "PBEsol": 0.94}, {"member": "Si(110), with one H on each top Si atom", "note": "2p3/2 of surface Si bonded to 3 Si, and to O of the species; its sort is unchecked against measurements", "r²SCAN": 1.04, "HSE06": 1.05, "PBEsol": 0.93}, {"member": "Si(111), with one H on each top Si atom", "note": "2p3/2 of surface Si bonded to 3 Si, and to O of the species; its sort is unchecked against measurements", "r²SCAN": 0.95, "HSE06": 0.97, "PBEsol": 0.85}], "agreement": {"margin": 0.1, "all methods": {"on_each_member's_sign": {"agree": 3, "disagree": 0}, "on_each_pair's_order": {"agree": 0, "disagree": 0, "too_close_to_tell": 3}}, "HSE06 against r²SCAN": {"on_each_member's_sign": {"agree": 3, "disagree": 0}, "on_each_pair's_order": {"agree": 0, "disagree": 0, "too_close_to_tell": 3}, "mean_difference": 0.0167, "mean_absolute_difference_as_percent_of_the_mean_size": 1.6, "mean_absolute_difference_in_changes_between_members_as_percent_of_their_mean_size": null}, "PBEsol against r²SCAN": {"on_each_member's_sign": {"agree": 3, "disagree": 0}, "on_each_pair's_order": {"agree": 0, "disagree": 0, "too_close_to_tell": 3}, "mean_difference": -0.107, "mean_absolute_difference_as_percent_of_the_mean_size": 10.5, "mean_absolute_difference_in_changes_between_members_as_percent_of_their_mean_size": null}}}]}